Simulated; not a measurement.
{"film": "amorphous In–Zn oxide (In:Zn = 5:1)", "defect": "one added F", "method": "Plane-wave PAW DFT in our DFT code, at the one k-point (¼, ¼, ¼) and at the film's own fixed lattice. r²SCAN found the structures, with the middle of a smooth cutoff at 330 eV in the searches and then at 540 eV. HSE06, DD-PBE0 and HISS are single points at those structures, at 510 eV. DD-PBE0 has 1/ε∞ = 0.244 of exact exchange, by the film's calculated ε∞, and HISS is a double range-separated hybrid. An even number of electrons was relaxed without spin, and then tested for a lower magnetic state in r²SCAN, but not in the hybrids. \"HSE06, relaxed\" is no single point, but has each structure converged again in HSE06. At each charge DFT relaxed starting structures about the site. Where a first round of those gave a form of the wanted sort, with an even number of electrons, a learned potential proposed more. The lowest form of that sort was taken, which needn't be the lowest in the cell. Where hops were searched, it then settled, step by step, into any lower minimum that it reaches with its charge kept, either over less than 0.2 eV or, if that minimum is no hop away, by a way no higher than its lowest hop. The film wasn't annealed about it. Only the ion F⁻ was searched, between the film's atoms or in the place of an O that it pushes out. The first starts lay within about 3.5 Å of the chosen O, and were followed wherever they relaxed to. A formation energy has the Fermi level at the same method's conduction edge, counts F from ½F₂ at rest, and has Kumagai and Oba's correction for a charge's images. A site that has no such form, as one that traps nothing, has no value. Two sites that lead to one form count once. Each quantity is over the sites that have it in all the methods shown, if there are at least four, and a method that lacks over a fifth of its sites isn't shown. Any groups are by the metals about the defect's anion, or for a level or a filling about the O that was taken out.", "film's_making": "The film is modelled by 7 cubic, periodic and stoichiometric cells of 174 atoms, with no surface and no hydrogen of their own. A learned potential cooled each from a melt, at 30 K/ps from 1,900 to 700 K, at no pressure. Most compositions were cooled more slowly, but those like this one then tend to crystallise. 1 more of this film's cells was dropped for beginning to crystallise. r²SCAN relaxed the cells to zero pressure, though a cube keeps a shear stress of about 1 GPa, and aged them: it put a vacancy (neutral, and +2) or a proton at each O, or a hydride beside each metal atom, relaxed, undid that and relaxed again, and kept any form that was over 0.04 eV lower with no O–O or metal–metal bond. A wider search can still find lower ones. A sputtered or ALD film isn't made so, and its structure may differ.", "known_errors": {"levels": "At 30 sites of ten such defects in three compositions, r²SCAN's search was repeated with up to twice the starts and other random shakes. Of their 55 forms, 51 kept their energy within 0.05 eV. The other four differed by 0.3 to 0.5 eV (20 to 35% of r²SCAN's mean gap), two each way, so a search can miss a lower form. In cells four times as large, relaxed again in r²SCAN at the lower cutoff and with no new search, 55 formation energies moved by 0.13 eV, and 39 levels by 0.12 (root mean squares; both about 9% of that gap). Those of charged added O, of two holes and of two trapped electrons moved by up to 0.5. At the same structures, 16 r²SCAN levels differed in VASP by 0.04 eV, and 47 formation energies by 0.08 (root mean squares; 3 and 6% of that gap)."}, "lab_check": {"levels": "No energy or level of this defect in an amorphous film was compared with a measurement, so those and their trends with composition are unchecked. In crystals, the enthalpies of making ZnF₂ and GaF₃ from their metals' oxides and F₂, with O₂ given off, were compared with measured ones, at 298 K and with r²SCAN's harmonic modes. HSE06's were 2.5% off (0.05 eV for each F; a root mean square), within our bar of 0.2 eV, r²SCAN's and DD-PBE0's 3%, and HISS's 6%. HSE06's gap of amorphous InGaZnO₄ is 21% under measured ones, and DD-PBE0's and HISS's are 8 to 9% over."}, "density_g/cm³": 6.63, "sites": "14 in 7 cells, each an O that was chosen at random, apart from its cell's others", "of_which_are_in_a_lower_form_of_their_cell,_to_which_the_defect_led,_and_needn't_be_typical": 4, "of_which_had_their_hops_searched,_and_so_could_settle_lower": 14, "mean_gap_eV": {"r²SCAN": 0.87, "HSE06": 1.88, "DD-PBE0": 2.51, "HISS": 2.78, "HSE06, relaxed": 1.96}, "the formation energy at charge −1, in eV": {"sites": 13, "mean": {"r²SCAN": -2.84, "HSE06": -2.77, "DD-PBE0": -3.05, "HISS": -3.5, "HSE06, relaxed": -2.8}, "standard_deviation": {"r²SCAN": 0.27, "HSE06": 0.28, "DD-PBE0": 0.28, "HISS": 0.32, "HSE06, relaxed": 0.27}, "least": {"r²SCAN": -3.21, "HSE06": -3.13, "DD-PBE0": -3.42, "HISS": -3.87, "HSE06, relaxed": -3.17}, "most": {"r²SCAN": -2.37, "HSE06": -2.23, "DD-PBE0": -2.52, "HISS": -2.86, "HSE06, relaxed": -2.26}, "HSE06's_mean_by_the_metals": {"In2": "-2.94 at 3 sites", "In3": "-2.87 at 5 sites"}}}